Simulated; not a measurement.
{"reaction": "[CrO₂Cl₂(H₂O)₂] + 3 H⁺ + 3 e⁻ ⇌ [CrCl₂(OH)(H₂O)₃]", "what": "Reduction of Cr(VI) with 2 × chloride, at a net charge of 0, to Cr(III), with a proton for each electron", "ligand": {"name": "chloride", "as_a_neutral_molecule": "HCl", "SMILES_without_its_movable_protons,_and_with_its_donors_numbered": "[Cl-:1]"}, "about": "An equilibrium in water at 25 °C and infinite dilution, of the sort that decides what wet etches, cleans and polishes dissolve and keep in solution. A complex here has one central atom, and is given in its lowest form found, with whatever number of bound waters that has. Ions and ligands are crossed to fill series, so many of these species would really precipitate, polymerise or react further, or form too slowly to be seen, and none of that is considered.", "series": ["Reduction of M(VI) with 2 × chloride, at a net charge of 0, to M(III), with a proton for each electron", "Reduction of Cr(VI) with 2 × L, at a net charge of 0, to Cr(III), with a proton for each electron", "Reduction of Cr(VI) with n × chloride, at a net charge of 0, to Cr(III), with a proton for each electron", "Reduction of Cr(VI) with 2 × chloride, at a net charge of q, to Cr(III), with a proton for each electron"], "method": {"solvent": "There are two models of the water, both inside a continuum. The fuller one gives each solute 12 explicit outer waters, beyond any that are bound to its centre. The other has no outer waters. The continuum has no hydrogen bonds, and hydrates small or highly charged ions too weakly, so without outer waters a reaction that neutralises charge is often too favourable by many powers of ten.", "structures": "The learned potential OrbMol-v2, with a cheap continuum and corrections from DFT, searched the number of bound waters, the donors, the protons' places, the shape and the conformation. The lowest forms were then relaxed in B3LYP-D4 by PySCF, in C-PCM water with SMD's radii, with def2-SVP on H to F, def2-TZVP on heavier atoms (less the main groups' f functions), and diffuse functions on N, chalcogens and halogens. They were ranked by their free energy in ωB97M-V, the main method, less 8 kJ/mol for each bound water, which is our estimate of its gain from outer waters. The lowest was given outer waters, as were any close second and any likely form with one or two more bound waters, which may last only among outer ones. The lowest of those was then taken, by that method and the potential's vibrations, or by DFT's own where those were in doubt. It's used in every method. The model with no outer waters uses the form from which that cluster was begun, which needn't be its own lowest. Except under its clusters, a species is described below as it is with no outer waters.", "outer_waters": "The learned potential searched about 250 arrangements of the outer waters on that form, and B3LYP-D4 relaxed the whole of the likeliest cluster in which the solute keeps its protons and ligands. Its vibrations are from one-sided differences of DFT's forces, less the potential's estimate of their anharmonic error. A solute X has the chemical potential of X(H₂O)₁₂, less that of (H₂O)₁₂ at a twelfth of the liquid's concentration. One minimum so stands for the liquid's many arrangements. Bound waters may come off as it relaxes, which leaves more than 12 outer ones, and those further ones are subtracted at water's own chemical potential. The solute's conformation isn't searched again among the waters, so it may keep an inner hydrogen bond that they would really open. A free ligand, or an ion with only water's ligands, usually has the mean of two or three independent searches. Any CCSD(T) value with outer waters is ωB97M-V's, plus what CCSD(T) changes in the reaction without them, in which each proton is for this counted as H₃O⁺ less H₂O. There is none if a species has another form among the waters.", "free_energies": "All methods share the terms for nuclear motion: a rigid rotor with B3LYP-D4's unscaled harmonic vibrations, from differences of its forces, with Grimme's free-rotor entropy for modes under about 100 cm⁻¹. Small imaginary wavenumbers, which waters' nearly free turns often give, count as real. The terms include the spin's multiplicity and the symmetry number, which for a complex and its clusters is that of its donors on the nearest ideal polyhedron, halved if it's chiral and its ligand isn't. A linear complex has the whole molecule's, if that is larger. Other forms, conformers and orbital degeneracy aren't counted. Solutes are at 1 mol/L, and water is the pure liquid.", "stand_ins": "So it searched again, with a closed-shell element standing in for the centre, for the outer waters of [CrO₂Cl₂(H₂O)₂]. DFT relaxed both results with the real element, and the second was taken if it was clearly lower or a new form.", "energies": "Final energies are single points by PySCF, in the def2-TZVPD basis with density fitting, in SMD's continuum of water at 25 °C, with SMD18's radii for Br and I and at least 2 Å for each metal. Elements past Kr have def2's scalar-relativistic core potentials, and there is no other relativity, no spin–orbit coupling and no counterpoise correction. The second continuum is C-PCM, with 1.2 times the van der Waals radii (1.32 Å for H, and at least 2.4 Å for metals) and no surface tensions. The values in a vacuum are on the same structures. There most ions with two or more negative charges don't bind their last electrons, which only the basis holds in. Open shells are unrestricted. Several fillings of the centre's open shell were tried where its levels lie close.", "water": "With outer waters, a water molecule's chemical potential is the step from (H₂O)₁₂ to (H₂O)₁₃, by the means of about 16 searches of each. Without them, it's that of one molecule in the continuum, at 55.34 mol/L.", "electrons": "The electron is at the standard hydrogen electrode, with H₂ gas at 1 bar calculated in the same method.", "properties": "Charges, spins and Wiberg's bond orders are of ωB97M-V's orbitals in SMD, in intrinsic atomic orbitals that are built on the free atoms' Hartree–Fock orbitals. The frontier levels are that calculation's too, where the lowest empty one is often a diffuse state, and the dipole is about the centre of mass.", "tests": "Of 464 species that were searched again with twice the starts, 13 came out over 14 kJ/mol lower with outer waters, which is 2.5 powers of ten in a constant, and 13 as much higher. The largest fall was 25 kJ/mol. Of 925 searches of outer waters on ions that had several, 1 ended over 25 kJ/mol above their middle one, or the lower of two. Such a stray is left out, but wouldn't be noticed in a complex with a ligand, which nearly always has only one. In 189 reactions with no outer waters, ωB97M-V/def2-QZVPPD was 2.9 kJ/mol from the main method on average (4.2% of their free energies' mean size). In 189 reactions with no outer waters, ωB97M-V by Psi4 was 0.9 kJ/mol from the main method on average (1.3% of their free energies' mean size).", "runs": "The runs below include those on rival forms, whose warnings needn't apply to the forms that are used."}, "results": [{"model": "with 12 outer waters", "equation": "[CrO₂Cl₂(H₂O)₂] + 3 H⁺ + 3 e⁻ ⇌ [CrCl₂(OH)(H₂O)₃]", "known_error": "Against 76 potentials that were measured, or follow from measured constants, ωB97M-V's values with 12 outer waters were 0.20 V off on average (34% of their mean size), with a mean error of +0.12. The other methods' average misses were: PBE0-D3(BJ) 0.19, r²SCAN-D4 0.31, CCSD(T) 0.08 (on 12). Between like-charged cases that differ only in the ion or the ligand, the 104 changes were off by 35% of their measured mean size, and 96% of the 83 of 0.2 V or more had the right sign. Within one oxidation state, the 46 changes were off by 14% of their measured mean size, and 100% of the 35 of 0.2 V or more had the right sign. The check of ωB97M-V, whose marks were 0.3 V, 50% and 85%, was passed. For the 4 with this case's charges, the mean error was +0.08. For the 2 with this ion, the mean error was +0.54. For the 6 with this ligand, the mean error was +0.02, with a standard deviation of 0.19.", "scatter": "Independent searches of one solute's outer waters scatter by about 6 kJ/mol, which here is a standard deviation of about 0.03 in the value.", "standard potential against the hydrogen electrode, in V": {"ωB97M-V": 1.9, "PBE0-D3(BJ)": 1.8, "r²SCAN-D4": 1.26}, "agreement": "The 3 methods agree in sign, and span 0.64, or 34% of ωB97M-V's value. They share the structures and the model of the water, whose errors aren't in that spread."}, {"model": "with no outer waters", "equation": "[CrO₂Cl₂(H₂O)₂] + 3 H⁺ + 3 e⁻ ⇌ [CrCl₂(OH)(H₂O)₃]", "known_error": "Against 76 potentials that were measured, or follow from measured constants, ωB97M-V's values with no outer waters were 0.47 V off on average (83% of their mean size), with a mean error of +0.43. The other methods' average misses were: PBE0-D3(BJ) 0.36, r²SCAN-D4 0.27, LC-ωPBE-D3(BJ) 0.44, CCSD(T) 0.29 (on 12). Between like-charged cases that differ only in the ion or the ligand, the 104 changes were off by 29% of their measured mean size, and 99% of the 83 of 0.2 V or more had the right sign. Within one oxidation state, the 46 changes were off by 18% of their measured mean size, and 100% of the 35 of 0.2 V or more had the right sign. The check of ωB97M-V, whose marks were 0.3 V, 50% and 85%, was missed. For the 4 with this case's charges, the mean error was +0.25. For the 2 with this ion, the mean error was +0.24. For the 6 with this ligand, the mean error was +0.51, with a standard deviation of 0.38.", "standard potential against the hydrogen electrode, in V": {"ωB97M-V": 1.79, "PBE0-D3(BJ)": 1.66, "r²SCAN-D4": 1.12, "LC-ωPBE-D3(BJ)": 1.72}, "agreement": "The 4 methods agree in sign, and span 0.67, or 37% of ωB97M-V's value. They share the structures and the model of the water, whose errors aren't in that spread.", "in_another_continuum": {"ωB97M-V in C-PCM": 1.76}}], "change_per_unit_of_pH_V": -0.059, "free_energy's_parts_kJ_per_mol, with H₂ as the reductant": {"ωB97M-V energy in a vacuum": -517.6, "ωB97M-V SMD solvation": -80.2, "B3LYP-D4 nuclear motion, with spin and symmetry": 80.5, "total with no outer waters": -517.4, "ωB97M-V change to the model with outer waters": -34.0, "total with 12 outer waters": -551.4}, "species": [{"species": "[CrO₂Cl₂(H₂O)₂]", "spin": "singlet", "coordination_number": 6, "shape": "distorted octahedral", "opposite_each_other": ["Cl and Cl", "H₂O and O", "H₂O and O"], "bonds_to_the_centre": [{"donor": "Cl", "B3LYP-D4_lengths_Å": [2.276, 2.277], "ωB97M-V_bond_orders": [0.62, 0.62]}, {"donor": "O", "B3LYP-D4_lengths_Å": [1.557, 1.557], "ωB97M-V_bond_orders": [1.95, 1.95]}, {"donor": "H₂O", "B3LYP-D4_lengths_Å": [2.272, 2.28], "ωB97M-V_bond_orders": [0.17, 0.17]}], "ωB97M-V_charges_e": {"Cr": 1.25, "Cl, on average": -0.43, "O, on average": -0.3, "H₂O, on average": 0.11}, "most_positive_proton": {"on": "O", "ωB97M-V_charge_e": 0.426, "B3LYP-D4_bond_length_Å": 0.972}, "ωB97M-V_levels_eV": {"highest filled": -10.914, "lowest empty": -2.326}, "ωB97M-V_dipole_D": 8.67, "ωB97M-V_SMD_solvation_energy_kJ_per_mol": -75.4, "B3LYP-D4_zero_point_energy_kJ_per_mol": 155.2, "symmetry_number": 2, "searched": {"relaxations by the learned potential": 132, "constitutions ranked by DFT": 4, "forms that DFT began to relax": 6}, "other_forms": [{"form": "[CrO₂Cl₂]", "spin": "singlet", "shape": "tetrahedral", "donors": {"Cl": 2, "O": 2}, "free_energy_above_it_with_no_outer_waters_kJ_per_mol": {"ωB97M-V": -17.6, "PBE0-D3(BJ)": -30.9, "r²SCAN-D4": -21.0, "LC-ωPBE-D3(BJ)": -21.3}}, {"form": "[CrO₂Cl₂(H₂O)]", "spin": "singlet", "shape": "trigonal bipyramidal", "donors": {"Cl": 2, "H₂O": 1, "O": 2}, "free_energy_above_it_with_no_outer_waters_kJ_per_mol": {"ωB97M-V": -3.3, "PBE0-D3(BJ)": -7.0, "r²SCAN-D4": 1.1, "LC-ωPBE-D3(BJ)": -7.1}}], "B3LYP-D4_harmonic_wavenumbers_cm⁻¹": "77 109 120 148 164 179 216 220 242 242 278 280 328 336 451 456 535 592 644 1021 1061 1574 1580 3734 3739 3812 3813", "B3LYP-D4_atoms_Å": "Cr 0.000 0.000 0.000; Cl -1.309 -1.798 0.491; Cl 0.784 2.115 0.303; O 1.373 -0.735 0.012; O -0.396 0.139 -1.500; O 0.101 0.053 2.277; O -1.934 1.061 0.544; H -0.627 -0.410 2.724; H 0.115 0.945 2.662; H -1.818 1.881 1.052; H -2.555 0.521 1.062", "forms_compared_with_outer_waters": {"about": "Each is from its own search, and as DFT left it. Their free energies are by ωB97M-V and the learned potential's vibrations, and are unsure by about 10 kJ/mol. ", "forms": [{"form": "[CrO₂Cl₂(H₂O)₂]", "spin": "singlet", "shape": "octahedral", "donors": {"Cl": 2, "O": 2, "H₂O": 2}, "free_energy_kJ_per_mol": 0}, {"form": "[CrO₂Cl₂]", "spin": "singlet", "shape": "tetrahedral", "donors": {"Cl": 2, "O": 2}, "free_energy_kJ_per_mol": 18}]}, "its_clusters_with_outer_waters": [{"hydrogen_bonds_given_to_the_outer_waters": 4, "hydrogen_bonds_taken_from_them": 3, "ωB97M-V_charge_on_them_e": 0.16, "B3LYP-D4_bonds_to_the_centre_Å": {"Cl": [2.28, 2.317], "O": [1.56, 1.562], "H₂O": [2.178, 2.232]}, "ωB97M-V_chemical_potential_less_that_with_no_outer_waters_kJ_per_mol": 2.4}], "the_first_cluster's_B3LYP-D4_atoms_Å": "Cr 0.000 0.000 0.000; Cl 0.760 -2.135 0.250; Cl -1.433 1.811 0.179; O 1.255 0.746 0.557; O 0.127 0.065 -1.553; O -0.561 -0.302 2.139; O -1.907 -1.033 -0.194; H -1.118 -1.104 2.351; H -0.994 0.456 2.601; H -2.707 -0.642 0.256; H -1.955 -2.001 0.022; O 0.340 -3.475 4.129; H 0.265 -3.642 5.081; H 0.867 -2.645 4.052; O -4.206 -0.308 0.972; H -4.588 0.554 0.752; H -4.092 -0.316 1.962; O -2.345 1.825 -3.036; H -3.147 2.361 -3.136; H -2.088 1.943 -2.103; O 1.618 -1.058 3.636; H 0.864 -0.693 3.111; H 1.714 -0.465 4.397; O -2.574 -3.558 0.476; H -3.528 -3.407 0.227; H -2.289 -4.370 0.034; O -2.696 -0.952 -2.890; H -2.386 -1.032 -1.961; H -2.651 0.016 -3.057; O -1.910 -2.480 2.916; H -1.168 -2.939 3.379; H -2.128 -3.006 2.114; O -3.702 -0.490 3.622; H -3.097 -1.256 3.504; H -3.100 0.274 3.740; O -5.107 -2.202 -2.804; H -5.812 -1.579 -3.032; H -4.263 -1.684 -2.888; O -5.081 -2.749 -0.090; H -5.136 -2.576 -1.061; H -4.902 -1.865 0.303; O 3.755 -1.021 1.841; H 3.027 -1.015 2.504; H 3.327 -1.341 1.032; O -1.816 1.617 3.630; H -1.346 1.888 4.435; H -2.070 2.445 3.192"}, {"species": "[CrCl₂(OH)(H₂O)₃]", "spin": "quartet", "spins_tried": ["quartet"], "ωB97M-V_⟨S²⟩": 3.775, "coordination_number": 6, "shape": "octahedral", "opposite_each_other": ["Cl and Cl", "H₂O and H₂O", "H₂O and OH"], "bonds_to_the_centre": [{"donor": "Cl", "B3LYP-D4_lengths_Å": [2.352, 2.353], "ωB97M-V_bond_orders": [0.49, 0.5]}, {"donor": "OH", "B3LYP-D4_lengths_Å": [1.878], "ωB97M-V_bond_orders": [0.67]}, {"donor": "H₂O", "B3LYP-D4_lengths_Å": [2.054, 2.065, 2.113], "ωB97M-V_bond_orders": [0.31, 0.3, 0.24]}], "ωB97M-V_charges_e": {"Cr": 1.39, "Cl, on average": -0.65, "OH": -0.57, "H₂O, on average": 0.16}, "ωB97M-V_spin_on_the_centre": 2.92, "most_positive_proton": {"on": "O", "ωB97M-V_charge_e": 0.44, "B3LYP-D4_bond_length_Å": 0.973}, "ωB97M-V_levels_eV": {"highest filled": -9.895, "lowest empty": 0.029}, "ωB97M-V_dipole_D": 8.97, "ωB97M-V_SMD_solvation_energy_kJ_per_mol": -155.6, "B3LYP-D4_zero_point_energy_kJ_per_mol": 238.0, "symmetry_number": 2, "searched": {"relaxations by the learned potential": 132, "constitutions ranked by DFT": 5, "forms that DFT began to relax": 8}, "B3LYP-D4_harmonic_wavenumbers_cm⁻¹": "96 115 119 125 165 167 173 186 190 207 210 230 239 250 318 332 366 396 435 502 542 571 620 680 690 780 1563 1575 1580 3724 3729 3731 3782 3798 3803 3808", "B3LYP-D4_atoms_Å": "Cr 0.000 0.000 0.000; Cl 1.816 1.010 -1.102; Cl -1.831 -1.212 0.847; O -0.532 1.604 0.819; O -1.108 0.350 -1.707; O 1.152 -0.455 1.639; O 0.682 -1.837 -0.790; H 0.036 2.340 0.545; H -1.783 -0.320 -1.914; H -0.583 0.470 -2.517; H 0.906 0.049 2.434; H 1.164 -1.390 1.904; H 0.003 -2.513 -0.952; H 1.215 -1.781 -1.601", "its_clusters_with_outer_waters": [{"hydrogen_bonds_given_to_the_outer_waters": 7, "hydrogen_bonds_taken_from_them": 6, "ωB97M-V_charge_on_them_e": 0.19, "B3LYP-D4_bonds_to_the_centre_Å": {"Cl": [2.367, 2.414], "OH": [1.908], "H₂O": [2.017, 2.043, 2.084]}, "ωB97M-V_chemical_potential_less_that_with_no_outer_waters_kJ_per_mol": -31.6}], "the_first_cluster's_B3LYP-D4_atoms_Å": "Cr 0.000 0.000 0.000; Cl 1.976 0.921 -0.922; Cl -1.937 -1.122 0.904; O -0.664 1.700 0.556; O -0.876 0.216 -1.804; O 0.921 -0.200 1.813; O 0.662 -1.909 -0.507; H -0.277 2.477 0.102; H -1.831 -0.057 -1.863; H -0.424 -0.217 -2.587; H 0.468 0.317 2.527; H 1.058 -1.135 2.114; H -0.048 -2.552 -0.813; H 1.370 -1.951 -1.199; O -0.438 1.676 3.214; H -1.335 1.394 3.477; H -0.543 1.860 2.239; O -3.185 2.424 0.768; H -3.449 2.025 1.621; H -2.246 2.086 0.634; O -3.431 -0.639 -1.886; H -3.353 -1.007 -0.986; H -3.961 0.196 -1.774; O -4.651 1.719 -1.414; H -5.586 1.677 -1.164; H -4.168 1.984 -0.587; O -0.019 4.223 -0.567; H -0.822 4.605 -0.136; H 0.729 4.659 -0.134; O -1.132 -3.678 -1.314; H -1.554 -3.325 -2.135; H -1.839 -3.667 -0.650; O 1.420 -2.836 2.028; H 0.720 -3.391 2.405; H 1.196 -2.758 1.075; O -3.182 0.824 3.135; H -3.834 0.421 3.728; H -2.890 0.102 2.541; O 2.476 -1.786 -2.510; H 3.274 -2.334 -2.569; H 2.776 -0.894 -2.247; O -2.403 5.040 0.598; H -2.285 5.422 1.481; H -2.764 4.131 0.757; O 0.140 -1.035 -3.914; H -0.586 -1.697 -3.919; H 0.935 -1.493 -3.574; O -2.208 -2.492 -3.537; H -2.775 -2.974 -4.158; H -2.782 -1.821 -3.102"}], "run_times": ["a search by a learned potential (OrbMol-v2, with a cheap continuum), with single points and forces by B3LYP-D4 in C-PCM water in PySCF, 2 runs (11 to 14 atoms): 80 to 199 s each on 8 vCPUs (AMD EPYC).", "relaxation of the likeliest forms by B3LYP-D4 in C-PCM water, in PySCF, 2 runs (11 to 14 atoms): 186 to 686 s each on 8 vCPUs (AMD EPYC).", "a search by a learned potential (OrbMol-v2, with a cheap continuum), with single points by B3LYP-D4 in C-PCM water in PySCF (3 atoms): 18 s on 8 vCPUs (AMD EPYC).", "relaxation of the likeliest forms by B3LYP-D4 in C-PCM water, in PySCF (3 atoms): 17 s on 4 vCPUs (AMD EPYC).", "vibrations by B3LYP-D4 in C-PCM water, in PySCF, 4 runs (2 to 8 atoms): 5 to 115 s each on 4 vCPUs (AMD EPYC).", "def2-TZVPD single points in PySCF, in four functionals in SMD water, and in ωB97M-V also in C-PCM and a vacuum, 10 runs (2 to 14 atoms): 5 to 554 s each on 4 vCPUs (AMD EPYC, Intel Xeon).", "vibrations by B3LYP-D4 in C-PCM water, in PySCF, 2 runs (11 to 14 atoms): 123 to 252 s each on 16 vCPUs (AMD EPYC).", "a search of outer waters by a learned potential (OrbMol-v2, with a cheap continuum), 3 runs (41 to 50 atoms): 585 to 823 s each on 32 vCPUs (AMD EPYC).", "relaxation with outer waters by B3LYP-D4 in C-PCM water, in PySCF, 5 runs (41 to 50 atoms): 818 to 2,781 s each on 16 vCPUs (AMD EPYC).", "a search of outer waters by a learned potential (OrbMol-v2, with a cheap continuum), with a closed-shell stand-in for the centre, 2 runs (41 to 47 atoms): 482 to 1,060 s each on 32 vCPUs (AMD EPYC, Intel Xeon).", "def2-TZVPD single points in PySCF, in three functionals in SMD water, 3 runs (41 to 50 atoms): 936 to 1,878 s each on 16 vCPUs (AMD EPYC, Intel Xeon).", "vibrations with outer waters by B3LYP-D4 in C-PCM water, in PySCF, 5 runs (47 to 50 atoms): 1,469 to 1,891 s each on 32 vCPUs (AMD EPYC, Intel Xeon).", "relaxation by B3LYP-D4 in C-PCM water, in PySCF (2 atoms): 17 s on 4 vCPUs (AMD EPYC)."]}